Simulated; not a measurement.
{"formula": "CrB2", "space_group": "P6/mmm", "property": "relaxed structure and ground state", "method": {"name": "rVV10", "program": "VASP 6.6.1", "in_general": "The crystal is relaxed with density functional theory in VASP, a plane-wave PAW code, using rVV10, a nonlocal van der Waals functional, with spin. DFT starts from a learned potential's guess (PET-MAD or PET-OMat) where that lies near the starting structure, and from the starting structure too where the guess goes far. A few collinear magnetic orders are tried wherever a moment survives, and the relaxation keeps the starting symmetry unless such an order lowers it. All this is at 0 K, for perfectly ordered crystals, without zero-point energy, spin–orbit coupling or a Hubbard U. VASP gives the energies, forces and stresses, and our own optimiser moves the atoms and the cell, with the stress corrected for the finite cutoff.", "caveats": ["This functional's exchange is a GGA's, which makes a magnetic insulator's gap far too narrow, or closes it. In our test rev-vdW-DF2 gave NiCl₂ 1.0 eV, where HSE06 gave 4.2."]}, "notes": ["This functional's exchange is a GGA's, which makes a magnetic insulator's gap far too narrow, or closes it. In our test rev-vdW-DF2 gave NiCl₂ 1.0 eV, where HSE06 gave 4.2."], "caution": "Some of these results are doubtful; see the notes after them.", "values": {"volume_Å3_per_atom": 7.73, "density_g_per_cm3": 5.27, "formation_energy_eV_per_atom": -0.288, "band_gap_eV": 0.0, "magnetic_order": "antiferromagnetic", "net_spin_moment_μB_per_formula_unit": 0.0, "largest_atomic_spin_moment_μB": 1.1}, "structure": {"cell": {"a": 2.955, "c": 3.066}, "sites": [["Cr", "1a", 0, 0, 0], ["B", "2d", "1/3", "2/3", 0.5]], "relaxed_in": "rVV10", "starting_structure": "a measured one from the Crystallography Open Database", "before_relaxation": {"space_group": "P6/mmm", "cell": {"a": 2.97, "c": 3.07}, "sites": [["Cr", "1a", 0, 0, 0], ["B", "2d", "1/3", "2/3", 0.5]]}}, "measured": ["Measured at an unlisted temperature: a = 2.970 Å and c = 3.070 Å (Post et al., Acta Metallurgica, 1954; COD 1510641). The relaxed volume is 1.1% smaller."], "notes_on_the_results": {"notes": ["Relaxed CrB₂: space group P6/mmm, 3 atoms in the primitive cell, 7.73 Å³ per atom, 5.27 g/cm³", "Neighbours: Cr has 12 B at 2.29 Å and 8 Cr (6 at 2.95 and 2 at 3.07 Å). B has 3 B at 1.71 Å and 6 Cr at 2.29 Å.", "Formation energy: −0.288 eV per atom, from antiferromagnetic bcc Cr (space group Im-3m) and α-rhombohedral B (space group R-3m).", "Magnetism: antiferromagnetic, with no net moment. Spins are opposed in 2/3 of the Cr–Cr pairs at 2.95 Å and in none at 3.07 Å. The spins form alternating (100) layers, 2.6 Å apart. The moments within atomic spheres, whose radii are about 0.4 of each atom's shortest bond and so grow with it, are Cr ±1.10 μB.", "This is the lowest state found from 13 collinear starts. On the structure relaxed from parallel spins, rougher runs with fewer k-points give the states these energies in meV per Cr, by the share of Cr–Cr pairs that are opposed: 2/3 at 2.96 Å, none at 3.04 Å and 1/3 at 5.12 Å, −40; this order (2/3 at 2.96 Å, none at 3.04 Å and 2/3 at 5.12 Å), −37; parallel, 0; 1/3 at 2.96 Å, all at 3.04 Å and 2/3 at 5.12 Å, +16.2. With each relaxed and with the full k-points, this state lies 39 meV per Cr below parallel spins. The order that is lowest in the list ends 0.4 meV per Cr above this one. The list leaves out further states, from +20 up.", "By our own fit to the orders' energies, the couplings compete. So a non-collinear order, which this search leaves out, is likely to be lower.", "This order strains the crystal by up to 0.2%, which is averaged out in the structure above.", "Band gap (rVV10): none, so it is a metal. The density of states at the Fermi level, averaged over about 0.1 eV, is 0.47 per eV per atom."]}, "run_times": {"this_calculation": ["VASP, rVV10 single point, 22 runs: from 12 s (3 atoms, 11×11×11 k-mesh, light settings) to 6.8 min (12 atoms, 1,800 k-points, spin-polarised) on 16 vCPUs, summing to 24 min.", "The learned potential PET-OMat, finite-difference Hessian to precondition DFT's relaxation, 11 runs: from 8 s to 13 s (both of those: 6 atoms) on 4 vCPUs, summing to 1.9 min.", "VASP, rVV10 relaxation, 11 runs (spin-polarised): from 92 s (3 atoms, 10×10×10 k-mesh, 5 steps) to 13 min (12 atoms, 1,800 k-points, 3 steps) on 16 vCPUs, summing to 46 min.", "VASP, rVV10 single point with band energies (6 atoms, 3,600 k-points, bands at 394 k-points, spin-polarised): 4.7 min on 16 vCPUs (AMD EPYC).", "Together these used 20 vCPU-hours."]}}